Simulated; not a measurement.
{"formula": "YMg2Ga3", "space_group": "P-3m1", "property": "plasma frequency and Fermi velocity", "method": {"name": "r²SCAN", "program": "The DFT code and BoltzTraP2 26.3.1", "known_error": "In our tests on 28 metals, its plasma frequencies missed the measured ones by 13% in the median and were mostly too high, most of all in the magnets Fe and FeSn, at 1.7 and 2.6 times the measured."}, "notes": ["BoltzTraP2 interpolated the bands from 210 irreducible k-points. The sums over the Fermi surface are at 300 K, without spin–orbit coupling. The plasma frequency is Drude's, unscreened. All electrons are taken to have one mean free path λ, which isn't calculated. Correlations that make electrons heavier are left out."], "structure": {"cell": {"a": 4.744, "c": 6.161}, "sites": [["Y", "1a", 0, 0, 0], ["Mg", "2d", "1/3", "2/3", 0.3209], ["Ga", "1b", 0, 0, 0.5], ["Ga", "2d", "1/3", "2/3", 0.8021]], "relaxed_in": "r²SCAN", "starting_structure": "a calculated one from the Alexandria database"}, "values": {"plasma_frequency_eV": 6.47, "rms_fermi_velocity_1e5_m_per_s": 8.85, "resistivity_times_mean_free_path_1e-16_ohm_m2": 10.8, "lowest_plasma_frequency_eV": 6.15, "highest_plasma_frequency_eV": 7.07, "resistivity_times_mean_free_path_along_best_axis_1e-16_ohm_m2": 9.19, "resistivity_times_mean_free_path_along_worst_axis_1e-16_ohm_m2": 11.9}, "ground_state": {"method": "r²SCAN", "program": "dft", "energy_above_hull_meV_per_atom": 121, "magnetic_order": "none"}, "notes_on_the_results": {"notes": ["The plasma frequency is 6.15 eV in the ab plane and 7.07 along c, with a root mean square of 6.47. On their own k-mesh, these sums have 0.41 states per eV and atom at the Fermi level.", "The resistivity times λ is 11.9 × 10⁻¹⁶ Ω m² in the ab plane and 9.19 along c, with a harmonic mean of 10.8."]}, "run_times": {"this_property": ["r²SCAN single point with band energies, 2 runs (6 atoms, 525 k-points): 14 s (bands at 94 k-points) and 16 s (bands at 210 k-points) on 4 vCPUs (Intel Xeon).", "r²SCAN single point with band energies (6 atoms, 525 k-points, bands at 320 k-points): 4 s on 16 vCPUs (AMD EPYC).", "BoltzTraP2, band interpolation and Boltzmann transport, 2 runs (6 atoms): 10 s (4 bands, 210 irreducible k-points) and 11 s (5 bands, 94 irreducible k-points) on 4 vCPUs (Intel Xeon).", "Together these used 4.5 vCPU-minutes."]}}